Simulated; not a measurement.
{"material": "amorphous Al₆₈Ti₁₉Ba₁₃ oxide", "nominal_atomic_percent": {"Al": 26.88, "Ba": 5.14, "O": 60.47, "Ti": 7.51}, "how_its_cells_were_made": "The learned potential PET-MAD-S 1.6 cooled 6 melts of about 98 atoms (starting temperature 3000 to 3700 K) at 65 to 80 K/ps, with its pressure corrected to DFT's, to 45% of their starting temperature, and then to 300 K in a few ps. VASP, in r²SCAN+rVV10 without spin, then relaxed each glass's atoms and volume at 0 K. Springs kept the hot anions from pairing. So fast a quench leaves more disorder than a real glass has, and the composition may really crystallise or unmix.", "cell": "Number 6 of 6. One cell's values scatter about the glass's.", "atoms_in_the_cell": {"Al": 26, "Ba": 5, "O": 58, "Ti": 7}, "structure": {"method": "A learned potential's quench, last relaxed in r²SCAN+rVV10 by our DFT code.", "cubic_cell_side_angstrom": 10.641, "positions_angstrom": {"Al": [[1.47, 6.94, 0.61], [9.2, 6.64, 9.97], [4.5, 5.06, 2.86], [1.55, 5.34, 3.54], [10.1, 9.28, 0.37], [0.89, 1.76, 0.21], [10.54, 4.26, 1.28], [0.45, 10.63, 4.6], [8.21, 3.83, 10.18], [8.72, 9.82, 3.17], [1.57, 8.91, 7.08], [3.77, 4.66, 8.7], [6.61, 6.29, 9.45], [8.34, 2.23, 7.47], [1.17, 6.49, 8.24], [4.3, 7.51, 1.45], [5.2, 4.41, 0.47], [8.52, 5.22, 6.91], [10.1, 2.16, 2.87], [4.36, 9.6, 5.92], [0.4, 0.84, 7.62], [2.12, 9.86, 1.74], [7.28, 8.6, 0.22], [10.42, 3.21, 5.55], [0.08, 6.27, 5.69], [8.52, 0.84, 0.72]], "Ba": [[7.79, 6.51, 2.92], [6.99, 2.67, 3.47], [5.36, 1.29, 10.58], [8.34, 8.84, 7.03], [3.28, 1.9, 3.55]], "O": [[5.19, 5.91, 1.36], [0.41, 6.63, 9.85], [10.19, 0.45, 0.24], [9.73, 9.58, 4.52], [5.97, 8.39, 1.55], [0.55, 3.53, 10.38], [9.27, 0.75, 7.53], [3.99, 3.71, 10.11], [3.95, 6.18, 5.82], [8.96, 6.37, 5.58], [1.01, 8.67, 0.98], [1.42, 6.83, 4.53], [8.95, 8.9, 1.69], [9.39, 3.75, 2.64], [3.81, 1.23, 8.33], [4.42, 0.66, 5.75], [0.8, 2.5, 1.85], [9.05, 3.35, 8.69], [5.08, 3.48, 1.97], [8.88, 0.88, 2.52], [8.74, 3.4, 6.12], [10.49, 5.18, 7.37], [5.42, 0.68, 2.59], [6.62, 1.86, 7.64], [7.67, 6.85, 0.29], [9.19, 8.48, 9.75], [0.97, 10.51, 6.25], [2.3, 0.62, 0.53], [8.22, 6.18, 8.49], [1.46, 10.56, 3.19], [2.57, 7.64, 8.13], [0.92, 5.67, 1.85], [0.42, 4.64, 4.77], [5.09, 8.84, 7.28], [3.85, 9.56, 9.7], [10.58, 1.78, 4.5], [2.02, 4.9, 8.45], [4.78, 8.71, 4.46], [6.75, 5.11, 6.7], [9.27, 5.03, 0.28], [1.15, 1.71, 9.05], [4.27, 3.78, 7.27], [0.63, 2.59, 6.95], [6.62, 4.54, 10.05], [6.18, 8.07, 9.47], [3.65, 6.75, 3.01], [1.26, 9.94, 8.52], [2.76, 8.87, 5.79], [7.36, 10.37, 0.14], [5.82, 5.18, 4.04], [7.88, 2.4, 0.46], [4.86, 6.09, 8.8], [5.31, 2.95, 5.29], [7.15, 9.44, 3.77], [2.97, 4.37, 3.49], [3.13, 7.07, 0.22], [3.67, 9.17, 2.02], [0.38, 7.58, 6.95]], "Ti": [[4.38, 8.02, 8.72], [4.94, 2.02, 6.92], [2.68, 0.2, 9.3], [0.54, 3.66, 8.52], [5.28, 4.78, 5.82], [5.51, 9.59, 2.94], [3.3, 7.37, 4.72]]}}, "density": {"method": "The volume that VASP's r²SCAN+rVV10 gave after the learned potential's quench.", "known_error": "It was 4% from the measured density (root mean square) in 45 oxide glasses and dense films.", "g_per_cm3": 3.65}, "thermal_conductivity": {"method": "Calculated by the harmonic theory of Allen and Feldman, in r²SCAN+rVV10 without spin, by our plane-wave PAW DFT code. That relaxed the cell's atoms again at its volume, to 0.003 eV/Å, and found its force constants by perturbation theory, at 500 eV and Γ. They were interpolated to 4×4×4 wavevectors, with the long-ranged forces of the Born charges. A mode's diffusivity sums its couplings to the others by the heat flux, and we gave that sum's delta function a Gaussian's standard deviation of 1.4 meV, which is four spacings of the lower half of the modes. The modes have Bose–Einstein statistics, and the structure is frozen at every temperature. Anharmonicity, the long free paths of sound waves, any electrons' heat and a film's interfaces are left out.", "known_error": "It usually reads low, and it failed its check on films. For about 55 bulk oxide glasses at room temperature, it gave a median 0.8 of the measured value, and 0.65 to 1.1 for eight in ten. About a quarter of those were measured as diffusivities, which we multiplied by our own heat capacities. For 19 oxide and nitride films the median was 0.8 too, but that range was 0.5 to 1.6, and it predicted the changes between one laboratory's films no better than assuming none. In–Zn and In–Ga–Zn oxides read 0.45 to 0.75, and no oxide of Hf or Zr could be checked. Other temperatures are nearly unchecked, and the cold values can be much lower still, as Si₃N₄'s was at 100 K.", "at_300_k_w_per_m_k": 1.08, "along_x_y_and_z_at_300_k_w_per_m_k": [1.04, 1.14, 1.07], "by_temperature_w_per_m_k": {"100 K": 0.445, "150 K": 0.679, "200 K": 0.856, "250 K": 0.985, "300 K": 1.08, "400 K": 1.2, "500 K": 1.27, "600 K": 1.32}}, "dielectric_response": {"method": "Perturbation theory in r²SCAN+rVV10 by our DFT code, on a shifted 2×2×2 mesh, with the ions' part from the harmonic modes at Γ. One soft mode can dominate that part in a cell.", "known_error": "These weren't themselves checked against measurements. In 356 oxide cells both constants were a median 2% above those of a method in VASP, whose static constant erred by about 25% against measured oxides. That one was 1.6 to 1.8 times too high for five of nine films with much La or Zr, and only 0.4 to 0.6 of the four highest measured constants, those of Nb₂O₅, SrTa₂O₆, LaLuO₃ and a bismuth borate.", "electronic_dielectric_constant": 3.23, "static_dielectric_constant": 12.4, "mean_born_charges_e": {"Al": 2.79, "Ba": 2.71, "O": -2.0, "Ti": 4.28}}, "run_times": ["r²SCAN+rVV10 relaxation, perturbation theory with a field and Allen–Feldman sums in our DFT code (96 atoms): 363 s on 16 vCPUs (AMD EPYC)."]}